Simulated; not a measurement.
{"material": "amorphous SiO₂/largely crystalline HfO₂ with an oxide layer of 75% Lu and 25% Sn", "family": "dipole layers between amorphous silica and largely crystalline hafnia", "design": {"dopant": "Sn", "codopant": "Lu", "share": 75}, "added_cations_1e14_per_cm2": {"Lu": 5.44, "Sn": 1.81}, "method": "Learned potentials made this structure. NEP89 quenched the two films, and PET-MAD relaxed them, and then, with every mass set to 25 u, melted the middle of the stack at 5000 K, held it at 3200 K for 4.5 ps, cooled it to 1400 K in 9 ps and then to 100 K, and relaxed it. r²SCAN at 500 eV (PAW, Γ point, dipole correction) then relaxed it for up to 12 steps, towards 0.12 eV/Å. Atoms tagged 0 stayed where the potentials put them, and those tagged 2 moved as one body. The undoped stacks' and crystalline oxides' values were calculated beforehand in the DFT code, with the same PAW files. A threshold shift is the vacuum step of a blank, which is the same stack with a layer of HfO₂, less this stack's.", "check_against_measurements": "This method missed its check: for six elements, differences between mean shifts were 0.32 V off, where 0.25 was allowed and predicting no change gives 0.44. That supports a large change's direction, and not its size. The other quantities are unchecked. No measured shift was compared for Lu. No measured shift was compared for Sn.", "limits": "There is no silicon channel, gate metal or fixed charge, and the layer was put at the interface by hand. The potentials have no explicit long-range electrostatics. PET-MAD's energies favour large dipoles more than r²SCAN's do, so it probably exaggerates differences between layers. The slab's free faces can set its gap. The melt's height is fixed by an assumed volume for each oxide, which the added thickness mostly repeats.", "note": "This is one small glass. Its step scatters from glass to glass by 0.6 to 1.2 V, depending on the layer, so only the mean of many is a prediction. A state's shares are as the DFT code divides it among the atoms, and another division would give other shares.", "zero_of_the_shifts": "The blank only adds HfO₂ to HfO₂, which should shift nothing, yet its vacuum step lies 0.26 ± 0.05 V from that of the stack with no layer, for an unknown cause. So the zero of these shifts is unsure by about that much, and those from the blank were mostly more negative than the measured ones.", "threshold_shift_of_all_cells_V": {"mean": -0.332, "standard_error": 0.072, "cells": 120, "mean_from_the_stack_with_no_layer": -0.061}, "r2SCAN": {"vacuum_step_hafnia_less_silica_eV": -0.869, "slab_gap_eV": 2.663, "highest_filled_state_shares": {"Si": 0.0, "O": 0.87, "Hf": 0.04, "Lu": 0.08, "Sn": 0.0}, "lowest_empty_state_shares": {"Si": 0.06, "O": 0.58, "Hf": 0.0, "Lu": 0.01, "Sn": 0.35}, "threshold_shift_V": -1.048, "largest_force_left_eV_per_angstrom": 3.073, "dopants": {"Lu": {"effective_coordination_number": 5.71, "oxygen_bond_angstrom": 2.22, "share_of_its_oxygens_on_Si": 0.42, "share_of_its_oxygens_on_Hf": 0.58}, "Sn": {"effective_coordination_number": 4.25, "oxygen_bond_angstrom": 1.984, "share_of_its_oxygens_on_Si": 0.67, "share_of_its_oxygens_on_Hf": 0.11}}, "Si_O_Si_bridges": 40, "oxygens_on_one_Si": 16, "O_O_bonds": 0}, "structure_from_the_learned_potentials": {"cell_angstrom": [10.5, 10.5, 29.0], "elements": "Si Si O O Si O Si O O O O O Si O O O Si O O O O Si O O Si O O O O O Si O O O O O O Si O O Si O O O Si O O O O O O Si O Si O O O Si O Si Si O Si Si Si Si Si O Si O Si O O O O Hf O Hf O O Hf O O Hf Hf Hf O Hf Hf O Hf O O O O O O O O Hf Hf O O O Hf Hf O Hf O O O O O Hf O O Hf Hf O O O Hf O O O O O Hf O O O Hf Hf O O O O Hf Hf Hf O O O O O O Lu Sn Lu Lu O Lu Lu O O O Sn O O O Lu O O O O", "tags": "111011001010100101001111001110011000111011100111001000000111101000000110222122221111121121111222212122212212221121122211112111211122212211212121111111111111111111111", "positions_angstrom": [[9.577, 8.473, 11.352], [5.792, 4.155, 14.836], [9.584, 7.536, 10.042], [8.092, 8.083, 7.802], [0.164, 2.693, 9.149], [7.131, 3.885, 15.77], [3.524, 4.917, 7.827], [3.116, 3.634, 6.883], [2.907, 9.979, 11.45], [4.098, 6.416, 5.335], [4.481, 1.598, 12.247], [0.769, 2.7, 5.906], [9.134, 6.019, 13.061], [2.774, 8.664, 6.305], [2.64, 6.227, 7.468], [7.615, 1.019, 9.646], [5.498, 5.743, 5.968], [0.654, 4.079, 9.945], [1.29, 6.825, 5.38], [4.812, 10.078, 5.899], [0.426, 9.334, 11.483], [5.549, 5.11, 12.011], [6.522, 5.896, 10.987], [2.237, 7.528, 12.247], [6.309, 0.128, 6.094], [5.06, 5.32, 7.474], [6.895, 0.836, 11.951], [6.261, 4.361, 13.267], [3.203, 4.681, 9.366], [6.863, 2.955, 7.537], [2.055, 2.389, 6.862], [5.198, 2.01, 9.481], [2.267, 4.994, 11.824], [10.346, 6.828, 7.721], [1.585, 2.335, 8.421], [8.13, 5.674, 8.815], [7.913, 6.326, 14.147], [0.251, 3.485, 14.051], [1.83, 2.95, 14.289], [6.619, 6.899, 5.912], [2.173, 4.119, 10.48], [10.122, 1.675, 10.206], [8.343, 9.451, 11.152], [3.594, 10.123, 8.335], [2.75, 7.057, 6.074], [7.616, 3.508, 10.338], [4.855, 3.964, 11.171], [5.826, 9.498, 10.232], [6.418, 1.572, 5.334], [9.166, 7.465, 5.48], [9.544, 9.146, 17.835], [3.431, 10.082, 6.728], [10.021, 4.987, 5.969], [7.791, 7.989, 6.194], [2.642, 0.963, 6.364], [6.151, 4.342, 5.36], [6.517, 0.387, 7.679], [2.835, 6.145, 12.809], [9.588, 7.532, 12.666], [1.827, 9.074, 12.261], [4.458, 2.438, 10.872], [9.66, 3.036, 7.89], [7.816, 5.075, 10.358], [9.029, 7.041, 8.641], [10.364, 6.546, 6.11], [6.956, 3.012, 5.904], [6.589, 1.735, 8.564], [8.534, 3.008, 5.507], [9.867, 3.431, 6.315], [9.948, 3.263, 15.455], [7.067, 10.352, 10.706], [7.341, 9.453, 5.641], [6.113, 7.506, 23.659], [8.506, 9.254, 21.652], [3.306, 0.505, 23.607], [8.555, 2.223, 19.461], [5.784, 2.255, 21.848], [9.922, 0.501, 22.138], [6.113, 0.506, 23.66], [3.256, 9.256, 21.65], [0.486, 7.587, 17.848], [3.924, 9.587, 17.576], [3.998, 2.042, 17.683], [3.275, 2.388, 19.531], [3.071, 2.416, 15.915], [7.257, 9.254, 23.237], [7.088, 5.561, 18.227], [3.234, 9.519, 19.472], [4.671, 7.505, 22.133], [1.964, 6.296, 18.135], [8.417, 9.096, 19.502], [2.753, 4.249, 16.502], [9.457, 0.437, 19.963], [5.784, 5.754, 21.847], [3.255, 2.256, 21.65], [0.864, 0.502, 23.663], [3.255, 5.758, 21.651], [1.745, 0.704, 16.452], [8.554, 4.006, 23.612], [8.608, 5.834, 19.485], [2.009, 5.752, 23.238], [6.113, 4.006, 23.661], [0.534, 9.254, 21.85], [6.139, 9.256, 13.908], [7.258, 5.754, 23.238], [2.009, 2.253, 23.238], [9.358, 4.015, 19.964], [7.258, 2.254, 23.238], [0.863, 4.003, 23.666], [3.304, 4.005, 23.606], [4.318, 7.626, 19.911], [4.085, 7.967, 15.358], [8.505, 2.256, 21.653], [3.092, 6.159, 16.226], [7.933, 1.88, 13.859], [3.305, 7.506, 23.609], [9.921, 7.503, 22.138], [4.672, 4.006, 22.134], [1.544, 7.976, 16.191], [2.068, 3.928, 19.471], [9.253, 1.791, 17.601], [3.276, 5.521, 19.479], [0.533, 5.753, 21.851], [4.834, 2.881, 14.916], [4.565, 4.028, 20.049], [4.444, 6.084, 17.852], [0.533, 2.253, 21.853], [2.781, 9.59, 15.665], [1.982, 0.838, 19.47], [7.284, 7.379, 19.894], [0.865, 7.503, 23.663], [2.01, 9.252, 23.237], [9.921, 4.003, 22.139], [1.424, 8.974, 18.924], [8.554, 7.505, 23.612], [8.554, 0.504, 23.61], [4.514, 0.536, 20.014], [5.94, 7.343, 18.359], [4.673, 0.506, 22.135], [5.905, 7.543, 14.638], [5.783, 9.256, 21.847], [6.774, 7.506, 16.442], [8.505, 5.757, 21.653], [6.765, 2.012, 19.035], [3.703, 0.67, 14.705], [10.288, 5.088, 13.759], [2.416, 1.334, 12.85], [3.955, 8.853, 9.865], [8.633, 2.168, 11.669], [8.059, 5.739, 16.274], [9.817, 7.478, 19.953], [5.935, 0.871, 13.879], [0.43, 0.365, 18.107], [9.588, 6.1, 17.67], [1.769, 9.768, 13.733], [6.736, 0.941, 16.08], [8.306, 2.141, 15.768], [6.676, 9.361, 18.574], [5.137, 5.555, 15.292], [4.506, 6.235, 12.61], [5.668, 0.64, 17.866], [2.764, 2.602, 10.839], [2.487, 5.9, 14.32], [10.467, 2.544, 12.777], [8.86, 5.277, 11.632]]}, "structure_after_r2SCAN": {"cell_angstrom": [10.5, 10.5, 29.0], "elements": "Si Si O O Si O Si O O O O O Si O O O Si O O O O Si O O Si O O O O O Si O O O O O O Si O O Si O O O Si O O O O O O Si O Si O O O Si O Si Si O Si Si Si Si Si O Si O Si O O O O Hf O Hf O O Hf O O Hf Hf Hf O Hf Hf O Hf O O O O O O O O Hf Hf O O O Hf Hf O Hf O O O O O Hf O O Hf Hf O O O Hf O O O O O Hf O O O Hf Hf O O O O Hf Hf Hf O O O O O O Lu Sn Lu Lu O Lu Lu O O O Sn O O O Lu O O O O", "tags": "111011001010100101001111001110011000111011100111001000000111101000000110222122221111121121111222212122212212221121122211112111211122212211212121111111111111111111111", "positions_angstrom": [[9.697, 8.479, 11.29], [6.103, 4.511, 14.822], [9.64, 7.509, 10.022], [8.092, 8.083, 7.802], [0.179, 2.769, 9.163], [7.448, 4.288, 15.772], [3.524, 4.917, 7.827], [3.116, 3.634, 6.883], [2.729, 10.463, 11.194], [4.098, 6.416, 5.335], [4.666, 1.552, 12.034], [0.769, 2.7, 5.906], [9.256, 6.094, 13.051], [2.774, 8.664, 6.305], [2.64, 6.227, 7.468], [7.6, 1.053, 9.61], [5.498, 5.743, 5.968], [0.702, 4.191, 9.905], [1.29, 6.825, 5.38], [4.812, 10.078, 5.899], [0.494, 9.401, 11.326], [5.694, 5.348, 12.014], [6.665, 6.085, 10.961], [2.624, 7.941, 11.992], [6.309, 0.128, 6.094], [5.06, 5.32, 7.474], [7.279, 1.044, 12.032], [6.478, 4.62, 13.215], [3.272, 4.699, 9.371], [6.863, 2.955, 7.537], [2.055, 2.389, 6.862], [5.073, 1.939, 9.483], [2.292, 5.386, 11.73], [10.346, 6.828, 7.721], [1.585, 2.335, 8.421], [8.13, 5.674, 8.815], [8.084, 6.578, 14.093], [0.579, 3.686, 14.048], [2.195, 3.385, 14.194], [6.619, 6.899, 5.912], [2.181, 4.342, 10.515], [10.097, 1.834, 10.267], [8.424, 9.407, 11.12], [3.594, 10.123, 8.335], [2.75, 7.057, 6.074], [7.549, 3.562, 10.331], [5.012, 4.157, 11.18], [6.005, 9.557, 10.499], [6.418, 1.572, 5.334], [9.166, 7.465, 5.48], [9.845, 9.714, 17.8], [3.431, 10.082, 6.728], [10.021, 4.987, 5.969], [7.791, 7.989, 6.194], [2.642, 0.963, 6.364], [6.151, 4.342, 5.36], [6.517, 0.387, 7.679], [2.972, 6.519, 12.712], [9.84, 7.524, 12.567], [1.876, 9.345, 12.126], [4.506, 2.705, 10.921], [9.66, 3.036, 7.89], [7.844, 5.112, 10.355], [9.029, 7.041, 8.641], [10.364, 6.546, 6.11], [6.956, 3.012, 5.904], [6.589, 1.735, 8.564], [8.534, 3.008, 5.507], [9.867, 3.431, 6.315], [10.412, 3.281, 15.448], [7.328, 10.53, 10.829], [7.341, 9.453, 5.641], [6.436, 8.09, 23.628], [8.828, 9.838, 21.621], [3.628, 1.089, 23.576], [8.862, 2.816, 19.485], [6.107, 2.839, 21.817], [10.245, 1.086, 22.106], [6.435, 1.09, 23.628], [3.579, 9.84, 21.619], [0.736, 8.118, 17.824], [4.264, 10.06, 17.558], [4.301, 2.571, 17.661], [3.583, 2.976, 19.513], [3.366, 2.884, 15.913], [7.58, 9.838, 23.206], [7.296, 6.136, 18.252], [3.508, 10.101, 19.497], [4.994, 8.089, 22.102], [2.181, 6.777, 18.076], [8.725, 9.666, 19.482], [2.992, 4.703, 16.434], [9.769, 1.009, 19.938], [6.107, 6.338, 21.816], [3.578, 2.84, 21.619], [1.186, 1.086, 23.632], [3.578, 6.342, 21.619], [2.076, 1.189, 16.439], [8.876, 4.59, 23.58], [8.863, 6.415, 19.475], [2.332, 6.336, 23.206], [6.436, 4.59, 23.63], [0.856, 9.838, 21.818], [6.333, 9.597, 13.754], [7.581, 6.338, 23.207], [2.331, 2.837, 23.206], [9.655, 4.608, 19.914], [7.58, 2.838, 23.207], [1.186, 4.587, 23.634], [3.627, 4.589, 23.575], [4.629, 8.198, 19.879], [4.317, 8.366, 15.325], [8.828, 2.84, 21.622], [3.274, 6.611, 16.204], [8.175, 2.341, 13.904], [3.628, 8.089, 23.578], [10.244, 8.087, 22.107], [4.995, 4.59, 22.102], [1.805, 8.476, 16.15], [2.363, 4.474, 19.419], [9.51, 2.314, 17.632], [3.55, 6.068, 19.446], [0.856, 6.337, 21.82], [5.138, 3.23, 14.893], [4.867, 4.617, 19.996], [4.666, 6.686, 17.781], [0.855, 2.837, 21.822], [3.139, 10.022, 15.823], [2.313, 1.381, 19.45], [7.57, 7.975, 19.878], [1.188, 8.087, 23.631], [2.333, 9.836, 23.206], [10.244, 4.587, 22.107], [1.755, 9.516, 18.822], [8.877, 8.089, 23.581], [8.877, 1.088, 23.579], [4.842, 1.092, 19.972], [6.175, 7.95, 18.374], [4.995, 1.09, 22.104], [6.106, 7.939, 14.623], [6.106, 9.84, 21.816], [6.988, 8.039, 16.387], [8.828, 6.341, 21.622], [7.087, 2.57, 18.991], [3.937, 1.006, 14.645], [10.403, 5.184, 13.761], [2.51, 1.58, 12.988], [4.291, 10.478, 10.013], [8.846, 2.609, 11.85], [8.196, 6.248, 16.33], [10.126, 8.039, 19.894], [6.216, 1.194, 13.955], [0.726, 0.922, 18.097], [9.794, 6.661, 17.612], [1.886, 10.068, 13.55], [7.041, 1.32, 16.068], [8.609, 2.535, 15.802], [6.992, 9.927, 18.537], [5.453, 5.93, 15.224], [4.619, 6.433, 12.53], [5.958, 1.195, 17.894], [2.84, 2.867, 10.977], [2.595, 6.403, 14.221], [10.841, 2.695, 12.786], [8.922, 5.202, 11.673]]}, "run_times": ["melt and quench of 2 cells with the learned potential PET-MAD, 64 runs (165 atoms): 3,863 to 7,156 s each on 4 vCPUs (AMD EPYC).", "r²SCAN relaxation, 128 runs (165 atoms): 141 to 1,082 s each on 16 vCPUs (AMD EPYC, Intel Xeon).", "HSE06 single point, 4 runs (165 atoms): 471 to 678 s each on 16 vCPUs (AMD EPYC)."]}